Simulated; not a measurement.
{"formula": "Y2Au6Al3", "space_group": "R-3c", "property": "Mössbauer parameters", "of": {"nucleus": "197Au"}, "method": {"name": "r²SCAN", "program": "dft", "known_error": "Those of linear gold(I) were 11 to 38% too small, and those of square-planar gold(III) up to 1.9 mm/s off, most of all where the measured one is near zero."}, "notes": ["Spin–orbit coupling is left out, which can move the gradients at and beside Au. In our tests it moved some heavy elements' by next to nothing, and Bi's in Bi₂Se₃ by over half.", "The line was fitted to shifts from −1.47 to +2.45 mm/s, so one outside that range may be further off."], "values": {"sites": {"Au": {"isomer_shift_mm_per_s": null, "quadrupole_splitting_mm_per_s": 1.14, "Vzz_1e21_V_per_m2": 9.87, "asymmetry": 0.73, "Vzz_axis": "at 72° to its shortest bond (to Al)"}}}, "structure": {"cell": {"a": 8.178, "c": 21.84}, "sites": [["Y", "12c", 0, 0, 0.0902], ["Au", "36f", 0.0139, 0.3653, 0.3507], ["Al", "18e", 0.2003, 0, 0.25]], "relaxed_in": "r²SCAN", "starting_structure": "a guess, made by putting other elements into another crystal's structure, and relaxing or resizing it with learned potentials"}, "ground_state": {"method": "r²SCAN", "program": "dft", "energy_above_hull_meV_per_atom": 0, "magnetic_order": "none"}, "notes_on_the_results": {"notes": ["The parameters are for atoms at rest. Velocities are for the γ ray of 77.3 keV. The splitting has the sign of eQVzz, for the ground level's tabulated quadrupole moment Q of +547 mb (Stone, IAEA, INDC(NDS)-0833, 2021).", "At Au the isomer shift comes out as +3.32 mm/s.", "By Löwdin's projections in the DFT code, Au's d orbitals hold 9.61 electrons, and dxy + dx²−y² − (dxz + dyz)/2 − dz² is −0.04, with z along the axis of Vzz. These counts move charge from anions to cations, so they compare only between sites with like neighbours, and to about 0.03 electron. A positive imbalance makes Vzz more positive, but uneven p orbitals, which aren't counted, often outweigh it.", "The isomer shift is against a source in Pt, from the density at the nucleus by a straight line that is fitted to the measured shifts of 12 sites. It misses those by nearly a fifth of their range, so the shift isn't given as a value."]}, "run_times": {"this_property": ["r²SCAN single point with electric field gradients (22 atoms, 448 k-points): 72 s on 4 vCPUs (Intel Xeon).", "r²SCAN single point with electric field gradients on a coarser k-mesh as a check (22 atoms, 6×6×6 k-mesh): 1.7 min on 4 vCPUs (Intel Xeon).", "r²SCAN single point (22 atoms, 6×6×6 k-mesh): 28 s on 16 vCPUs (Intel Xeon).", "Together these used 19 vCPU-minutes."]}}